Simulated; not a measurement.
{"formula": "Pb2InTaO6", "space_group": "C2/m", "property": "electric field gradients and quadrupole couplings", "method": {"name": "r²SCAN", "program": "dft", "known_error": "In our tests on 74 crystals, 83 quadrupole couplings of various elements lay typically 10% from the measured ones, and within 25% four times in five, though small ones can be far off."}, "notes": ["The gradients are for atoms at rest. Vzz is the tensor's principal value of largest size. A coupling is the size of eQVzz/h, for the isotope's tabulated quadrupole moment Q (Stone, IAEA, INDC(NDS)-0833, 2021). A site's number counts its element's sites in the structure's order.", "Spin–orbit coupling is left out, which can move the gradients at and beside Pb, In and Ta. In our tests it moved some heavy elements' by next to nothing, and Bi's in Bi₂Se₃ by over half.", "We haven't compared a gradient at Pb with measurement, so the known error doesn't cover it.", "The remaining notes are on the crystal's structure and ground state.", "The gap in r²SCAN is typically 20 to 30% too narrow, by our tests.", "With spin–orbit coupling a gap in r²SCAN is usually too narrow, so it needn't be nearer the real one than the gap without."], "caution": "Some of these results are doubtful; see the notes after them.", "structure": {"cell": {"a": 9.931, "b": 5.778, "c": 5.846, "beta": 125.37}, "sites": [["Pb", "4i", 0.2479, 0, 0.7306], ["In", "2a", 0, 0, 0], ["Ta", "2d", 0, 0.5, 0.5], ["O", "4i", 0.2618, 0, 0.1909], ["O", "8j", 0.0435, 0.2573, 0.3063]], "relaxed_in": "r²SCAN", "starting_structure": "a calculated one, made by putting other elements into a structure from the Materials Project or the Crystallography Open Database and relaxing it with the learned potential PET-OMat"}, "values": {"sites": {"Pb": {"Vzz_1e21_V_per_m2": -7.17, "asymmetry": 0.41}, "In": {"Vzz_1e21_V_per_m2": 2.39, "asymmetry": 1.0, "isotope": "115In", "quadrupole_coupling_size_MHz": 44.7, "highest_NQR_line_MHz": 6.8}, "Ta": {"Vzz_1e21_V_per_m2": -8.55, "asymmetry": 0.4, "isotope": "181Ta", "quadrupole_coupling_size_MHz": 656, "highest_NQR_line_MHz": 138}, "O1": {"Vzz_1e21_V_per_m2": 2.79, "asymmetry": 0.22, "isotope": "17O", "quadrupole_coupling_size_MHz": 1.73, "highest_NQR_line_MHz": 0.513}, "O2": {"Vzz_1e21_V_per_m2": 2.27, "asymmetry": 0.65, "isotope": "17O", "quadrupole_coupling_size_MHz": 1.4, "highest_NQR_line_MHz": 0.393}}}, "ground_state": {"method": "r²SCAN", "program": "dft", "energy_above_hull_meV_per_atom": 38, "magnetic_order": "none"}, "notes_on_the_results": {"notes": ["By Löwdin's projections, In's p orbital along the axis of Vzz holds 0.43 electrons, and the two across it 0.43 each on average. These counts move charge from anions to cations, so they compare only between sites with like neighbours, and to about 0.03 electron. In our tests an imbalance of under 0.2 electron followed the gradient poorly.", "Where the asymmetry is near 1, Vzz's sign and axis say little."]}, "run_times": {"this_property": ["r²SCAN single point with electric field gradients (10 atoms, 300 k-points): 20 s on 4 vCPUs (Intel Xeon).", "r²SCAN single point (10 atoms, 300 k-points): 38 s on 4 vCPUs (Intel Xeon).", "Together these used 3.9 vCPU-minutes."]}}